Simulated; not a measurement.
{"formula": "Sr2Ni3RhSn4", "space_group": "P-4m2", "property": "optical response and colour of a metal", "method": {"name": "r²SCAN", "program": "dft", "known_error": "In our tests on 21 metals, its reflectance near 633 nm missed the measured one by 4 percentage points in the median, but by 19 to 28 in copper, TiN and AuAl₂, and in an earlier test by 38 in VN."}, "notes": ["The spectrum is that of independent particles, without local fields or spin–orbit coupling. The free electrons' damping isn't calculated, but taken as 0.1 eV. The transitions between bands are smeared by 0.1 eV, and their lifetimes, which would smooth peaks and dips, are left out.", "A reflectance is a flat surface's at normal incidence, and the colour is that of its mirror reflection in daylight. They and ε are means over polarisations. The film is free-standing and has that mean ε, and the sunlight is AM1.5G. The sphere is far smaller than the wavelength, and a value for a range is a mean over photon energy.", "The lowest plasmon is taken as the first energy at which ε₁ rises through zero with an ε₂ under 2, or under 5 if that zero is sharp. The strongest peak of energy loss can lie far higher. Over 8 eV ε₁ often grazes zero, so the plasmon can be many eV wide, and another zero could have counted. Its energy hasn't been tested against measurement."], "values": {"unscreened_plasma_energy_of_free_electrons_eV": 4.18, "least_unscreened_plasma_energy_over_polarisations_eV": 3.1, "polarisation_of_plasmon_and_onset": "across c", "lowest_plasmon_eV": 12.59, "interband_onset_eV": null, "reflectance_percent": {"450 nm": 43, "550 nm": 52, "633 nm": 58, "650 nm": 59}, "permittivity_at_633_nm": {"ε1": -5.6, "ε2": 11}, "interband_ε2": {"0.5 eV": 64, "0.75 eV": 54, "1 eV": 33, "1.25 eV": 23, "1.5 eV": 19, "2 eV": 11, "3 eV": 7.2, "5 eV": 5.9}, "plasmonic_quality_−ε1/ε2_at_633_nm": 0.5, "colour_CIELAB": {"L*": 78, "a*": 1, "b*": 10, "C*": 10}, "sunlight_absorbed_by_an_opaque_piece_percent": 39, "daylight_through_a_10_nm_film_percent": 39, "width_of_hyperbolic_range_eV": 0.0, "absorption_of_a_small_sphere_in_water_um2_per_um3": {"400 to 700 nm": 28, "700 to 1350 nm": 5.8}, "mean_interband_ε2_from_800_to_2500_nm": 38}, "structure": {"cell": {"a": 4.478, "c": 10.494}, "sites": [["Sr", "2g", 0, 0.5, 0.2461], ["Ni", "1a", 0, 0, 0], ["Ni", "2g", 0, 0.5, 0.6265], ["Rh", "1b", 0.5, 0.5, 0], ["Sn", "1c", 0.5, 0.5, 0.5], ["Sn", "1d", 0, 0, 0.5], ["Sn", "2g", 0, 0.5, 0.873]], "relaxed_in": "r²SCAN", "starting_structure": "a calculated one from the Alexandria database"}, "ground_state": {"method": "r²SCAN", "program": "dft", "energy_above_hull_meV_per_atom": 31, "magnetic_order": "none"}, "notes_on_the_results": {"notes": ["The free electrons' plasma energy is 4.18 eV (4.6 across c and 3.1 along c). The plasmon is given for light polarised across c, where the crystal conducts best. That polarisation's ε₁ first rises through zero at 3.35 eV, but with an ε₂ of 6.7 that is too damped to count as a plasmon. The lowest zero that is sharp, or has little loss, is the plasmon at 12.59 eV.", "Up to 8 eV, the mean ε₂ of the transitions between bands has a local peak of 8.4 at 4.0 eV. For light polarised across c, the ε₂ of the transitions between bands is already over 1 at 0.3 eV, the lowest energy that is looked at, so no onset is given. A clear window, in which it stays under 1 just above the plasmon, is looked for only where the plasmon lies under 5 eV.", "At 633 nm, depending on the polarisation, it reflects 55% across c and 64% along c, a contrast of 10 points by the unrounded values.", "Between 0.5 and 5 eV, a small sphere of it in water absorbs with its most prominent peak at 3.28 eV, where its cross-section for each volume is 40 μm² per μm³ and ε is −0.51 + 6.9i for the polarisation that absorbs most. By 5 eV that cross-section has risen further, to 77. The sphere's plasmon needs ε₁ near −3.5 and a small ε₂.", "From 5.40 eV to 6.41 eV, ε₁ is negative for one polarisation and positive for another, and that is the widest of several such stretches. But to count as hyperbolic it has to be larger in size than ε₂ in both, and no such range is 0.05 eV wide. Within that stretch it comes nearest at 6.12 eV, where ε is −0.56 + 5.4i across c and 1.1 + 6.0i along c."]}, "run_times": {"this_property": ["r²SCAN single point with independent-particle optics (10 atoms, 294 k-points, 147-point k-mesh for the optics, 169 bands, k·p interpolation between the k-points): 2.3 min on 4 vCPUs (AMD EPYC)."]}}